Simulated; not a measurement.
{"formula": "Zn2SiSe4", "space_group": "I-42m", "property": "elastic stiffness", "method": {"name": "r²SCAN, from the stresses under strains of about 1% with the atoms relaxed, at 0 K", "program": "dft", "known_error": "In our tests of r²SCAN on semiconductors and insulators without moments, the bulk modulus was typically 6% from the measured one (167 crystals), and the shear modulus 4%, mostly too high (57)."}, "notes": ["The constants are the independent ones, in Voigt's notation, with x along a and y in the plane of a and b.", "The first three moduli are a polycrystal's, as Hill's means of Reuss's and Voigt's bounds, and they give the sound speeds and the Debye temperature. The hydrostatic bulk modulus is a single crystal's, in the limit of zero pressure. The minimum conductivity is Cahill's estimate of what vibrations alone would carry in the same solid fully disordered, at high temperature, and isn't the crystal's.", "An elastically stable crystal can still have unstable vibrations.", "The remaining notes are on the crystal's structure and ground state.", "The gap in r²SCAN is typically 20 to 30% too narrow, by our tests."], "structure": {"cell": {"a": 5.719, "c": 10.269}, "sites": [["Zn", "4d", 0, 0.5, 0.25], ["Si", "2a", 0, 0, 0], ["Se", "8i", 0.2429, 0.2429, 0.1135]], "relaxed_in": "r²SCAN", "starting_structure": "a calculated one, made by putting other elements into a structure from the Materials Project or the Crystallography Open Database and relaxing it with the learned potential PET-OMat"}, "values": {"bulk_modulus_GPa": 43.0, "shear_modulus_GPa": 24.8, "young_modulus_GPa": 62.5, "poisson_ratio": 0.26, "elastically_stable": true, "elastic_constants_GPa": {"C11": 66.4, "C12": 22.1, "C13": 37.2, "C33": 63.8, "C44": 38.2, "C66": 27.1}, "density_g_per_cm3": 4.69, "hydrostatic_bulk_modulus_GPa": 42.8, "bulk_modulus_bounds_GPa": [42.8, 43.3], "shear_modulus_bounds_GPa": [22.3, 27.4], "universal_anisotropy_index": 1.2, "bulk_over_shear_modulus": 1.73, "young_moduli_along_x_y_z_GPa": [44.7, 44.7, 32.5], "linear_compressibilities_along_x_y_z_per_TPa": [9.24, 9.24, 4.9], "longitudinal_sound_speed_km_per_s": 4.03, "transverse_sound_speed_km_per_s": 2.3, "mean_sound_speed_km_per_s": 2.56, "debye_temperature_K": 264, "minimum_lattice_thermal_conductivity_W_per_m_K": 0.58}, "ground_state": {"method": "r²SCAN", "program": "dft", "energy_above_hull_meV_per_atom": 12, "magnetic_order": "none"}, "run_times": {"this_property": ["r²SCAN relaxation in a fixed cell for the elastic constants, 4 runs (7 atoms, 5×5×5 k-mesh): from 5 s (1 step) to 31 s (4 steps) on 4 vCPUs (AMD EPYC), summing to 76 s.", "r²SCAN relaxation in a fixed cell for the elastic constants (7 atoms, 5×5×5 k-mesh, 4 steps): 14 s on 16 vCPUs (AMD EPYC).", "Together these used 8.8 vCPU-minutes."]}}